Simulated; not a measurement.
{"formula": "C18H10BF2N3", "space_group": "P-1", "property": "refractive index and optical absorption", "method": {"name": "r²SCAN+rVV10 by independent particles, moved to HSE06's gap, without excitons, local fields, phonons or spin–orbit coupling", "program": "dft", "known_error": "In our tests on three crystals of molecules or rare-gas atoms the refractive index was 6 to 9% too high, partly because their relaxed cells are denser than the measured ones."}, "notes": ["Local fields, which are strong in a molecule or a molecular ion, would lower the index most along its bonds, and can halve the birefringence.", "The onsets rest on HSE06's gap, which is too narrow in such crystals, and leave out excitons, which lower a real edge and so take back much of that error, or reverse it. In our two tests, that gap lay 0.3 and 0.4 eV above the measured edge of absorption.", "Coordinates of k are in the reciprocal axes of the conventional cell."], "caution": "The crystal's structure or ground state is in some doubt; see the notes after the results.", "structure": {"cell": {"a": 7.17, "b": 9.019, "c": 11.394, "alpha": 80.47, "beta": 71.76, "gamma": 68.66}, "sites": [["C", "2i", 0.1956, 0.3342, 0.0383], ["C", "2i", 0.2107, 0.2753, 0.9295], ["C", "2i", 0.2064, 0.2389, 0.1489], ["C", "2i", 0.2359, 0.6244, 0.6271], ["C", "2i", 0.236, 0.4979, 0.5707], ["C", "2i", 0.2287, 0.08, 0.1479], ["C", "2i", 0.237, 0.113, 0.9253], ["C", "2i", 0.2437, 0.7637, 0.5583], ["C", "2i", 0.2415, 0.0234, 0.0373], ["C", "2i", 0.2469, 0.5172, 0.4472], ["C", "2i", 0.2464, 0.9416, 0.2358], ["C", "2i", 0.2511, 0.7797, 0.4326], ["C", "2i", 0.2495, 0.9255, 0.3592], ["C", "2i", 0.2545, 0.0521, 0.4142], ["C", "2i", 0.2651, 0.0279, 0.8232], ["C", "2i", 0.2661, 0.8611, 0.0541], ["C", "2i", 0.2965, 0.8662, 0.8398], ["C", "2i", 0.296, 0.7784, 0.9551], ["H", "2i", 0.1783, 0.4584, 0.039], ["H", "2i", 0.2036, 0.3544, 0.8472], ["H", "2i", 0.1999, 0.2914, 0.2296], ["H", "2i", 0.2275, 0.3866, 0.6204], ["H", "2i", 0.2308, 0.6124, 0.7241], ["H", "2i", 0.2424, 0.8644, 0.599], ["H", "2i", 0.2511, 0.4226, 0.3982], ["H", "2i", 0.2658, 0.0886, 0.7325], ["H", "2i", 0.3288, 0.8003, 0.7606], ["H", "2i", 0.3254, 0.6514, 0.9613], ["B", "2i", 0.2783, 0.6488, 0.2376], ["N", "2i", 0.2549, 0.6537, 0.3792], ["N", "2i", 0.2608, 0.1535, 0.4623], ["N", "2i", 0.2638, 0.8146, 0.1779], ["F", "2i", 0.1201, 0.6021, 0.2261], ["F", "2i", 0.4701, 0.5352, 0.1867]], "relaxed_in": "r²SCAN+rVV10", "starting_structure": "a measured one from the Crystallography Open Database"}, "values": {"refractive_index_at_long_wavelengths": 2.05, "electronic_permittivity": 4.33, "refractive_index_at_589_nm": 2.82, "refractive_index_at_589_nm_by_polarisation": {"nearly perpendicular to the bc plane": 1.59, "at 17° from b": 2.32, "at 26° from c": 4.54}, "birefringence_at_long_wavelengths": 0.902, "birefringence_at_589_nm": 2.947, "abbe_number": null, "onset_of_direct_absorption_at_1_per_μm_eV": 2.02, "onset_above_band_gap_eV": 0.0, "onset_of_direct_absorption_at_10_per_μm_eV": 2.12, "direct_absorption_at_589_nm_per_μm": 8.5, "efficiency_of_an_ideal_solar_cell_0.5_μm_thick_by_direct_absorption_percent": 21.2}, "ground_state": {"method": "r²SCAN+rVV10", "program": "dft", "energy_above_hull_meV_per_atom": 219, "magnetic_order": "none"}, "notes_on_the_results": {"notes": ["Every transition is moved up by 0.51 eV, which makes the least direct gap 2.02 eV, as in HSE06. That is also its band gap.", "The transition across r²SCAN+rVV10's least direct gap, at the zone-boundary point k = (0.5, 0.5, 0.5), is weak: its Kane energy 2|p|²/m is 0.90 eV, as a mean over polarisations. The first transition at that point whose mean Kane energy is 1 eV or more lies 0.91 eV higher.", "Some polarisation reaches 1 per μm at 2.02 eV, and at 3.31 eV all of them do, a spread of 1.29 eV. The first polarisation lies at 34° from c and the last at 40° from a, 68° apart. In between, the strongest absorption falls back to 0.09 per μm, at 2.98 eV.", "Up to 9 eV, the mean ε₂, smoothed by 0.1 eV, has 7 peaks, of which the lowest in energy and the most prominent are 5.5 at 2.2 eV, 3.5 at 2.7 eV, 4.5 at 4.1 eV and 4.2 at 5.7 eV.", "Light of 589 nm lies above the direct gap, so the index there is the real part of a complex one, which we haven't tested and which can change fast with the wavelength. The mean index doesn't rise from 656 nm to 486, where it is 2.42 and 2.21, so it has no Abbe number.", "The mean indices, the absorption, its onsets and the efficiency are from n and k averaged over the three principal polarisations, whose permittivities are the eigenvalues of the complex tensor. The electronic permittivity is the mean of those eigenvalues in the static limit, and so needn't be the mean index squared. At 589 nm the three polarisations have indices of 1.59, 2.33 and 4.54, and coefficients 4πk/λ of 0.05, 0.32 and 25 per μm. The onsets that are given for single polarisations are for linear ones, which needn't be these. Where the polarisations differ much, a real film or powder can be far from their mean, depending on its grains' size and orientation.", "Sunlight (AM1.5G) offers 14.2 mA/cm² above the band gap of 2.02 eV, of which a film 500 nm thick on a mirror, with no reflection at its front, absorbs 13.4. With only the radiative loss of a perfect absorber with that gap, a film's efficiency would be 21.2%.", "At photon energies where a polarisation has a negative ε₁ and an ε₂ under 0.05, it reflects light and hardly absorbs it, so its k counts as zero in the absorption, the onsets and the efficiency.", "The remaining notes are on the crystal's structure and ground state.", "Its volume ends 6% smaller than in the measured structure from which it began. The calculation leaves out thermal and zero-point expansion.", "In our tests on crystals of molecules, so narrow a gap in r²SCAN+rVV10 was typically 25 to 40% narrower than HSE06's, which may itself be too narrow."]}, "run_times": {"this_property": ["HSE06 single point with band energies (68 atoms, 18 k-points, bands at 7 k-points): 1.7 min on 32 vCPUs (Intel Xeon).", "r²SCAN+rVV10 single point with independent-particle optics (68 atoms, 32 k-points, 274 bands, k·p interpolation between the k-points): 79 s on 16 vCPUs (Intel Xeon).", "r²SCAN+rVV10 single point with independent-particle optics (68 atoms, 32 k-points, 1 k-point for the optics, 87 empty bands): 57 s on 16 vCPUs (Intel Xeon).", "Together these used 90 vCPU-minutes."]}}